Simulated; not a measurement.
{"formula": "GdRh", "space_group": "Pm-3m", "property": "sound speeds, the Debye temperature, and rough estimates of the thermal conductivity", "method": {"name": "Christoffel's equation for sound, starting from the crystal as relaxed in RPBE", "program": "dft", "run_in": "RPBE", "by_quantity": ["Debye temperature, longitudinal speed of sound, transverse speed of sound: RPBE, from the elastic constants"], "in_general": "The elastic constants, from strained cells in the ground state's own method, give the speeds and the Debye temperature. Cahill's model gives the conductivity of a glass, and Slack's formula a rough one for the crystal, with no scattering calculated and the anharmonicity guessed from Poisson's ratio. In our test on 51 measured crystals, with r²SCAN's elastic constants, Slack's was typically off by a factor of 2.6, either way. The ground state's own program gives the stresses. Our own scripts fit the elastic constants to them, and apply the published formulas."}, "values": {"longitudinal_sound_speed_of_a_polycrystal_in_km/s": 3.62, "shear_sound_speed_of_a_polycrystal_in_km/s": 1.7, "Debye_mean_of_the_sound_speeds_in_km/s": 1.91, "highest_sound_speed_in_any_direction_in_km/s": 3.67, "lowest_sound_speed_in_any_direction_in_km/s": 1.65, "acoustic_impedance_of_a_polycrystal_in_MRayl": 36.6, "Debye_temperature_from_the_elastic_constants_in_K": 205, "least_lattice_thermal_conductivity_at_300_K_by_Cahill's_model_in_W/(m_K)": 0.49, "lattice_thermal_conductivity_at_300_K_by_Slack's_formula_in_W/(m_K)": null}, "structure": {"cell": {"a": 3.497}, "sites": [["Gd", "1a", 0, 0, 0], ["Rh", "1b", 0.5, 0.5, 0.5]], "relaxed_in": "RPBE", "starting_structure": "a measured one from the Crystallography Open Database"}, "notes_on_the_results": {"notes": ["Sound, from the elastic constants by the DFT code's RPBE: in a polycrystal 3.62 km/s lengthwise and 1.70 in shear, from a bulk modulus of 94.0 GPa, a shear modulus of 29.0 GPa and a density of 10.10 g/cm³. Its acoustic impedance is 36.6 MRayl.", "The three waves' speeds in km/s are 3.67, 1.65 and 1.65 along a. Over all directions they range from 1.65 to 3.67.", "Debye temperature: 205 K, from a mean speed of 1.91 km/s, which is over the single crystal's directions and weights the slowest waves most.", "Cahill's model gives 0.49 W/(m K) at 300 K for the conductivity that its lattice would have as a glass, which is roughly the least that it could have.", "In RPBE it is a metal, whose electrons carry and scatter heat, so Slack's estimate is left out."]}, "run_times": {"this_calculation": ["RPBE relaxation in a fixed cell for the elastic constants, 2 runs (2 atoms, 23×23×23 k-mesh, spin-polarised, 1 step): 26 to 30 s each on 16 vCPUs (AMD EPYC).", "RPBE relaxation in a fixed cell for the elastic constants (2 atoms, 23×23×23 k-mesh, spin-polarised, 1 step): 13 s on 4 vCPUs (AMD EPYC).", "Together these used 16 vCPU-minutes."]}}